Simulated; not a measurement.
{"step": "TaF3* → TaF2* + F*", "face": "ε-TaN(10-11)", "about": "Part of a network of reactions for the thermal atomic layer deposition of TaN on itself. The slab was cut from the crystal at rev-vdW-DF2's lattice (a = 5.210, c = 2.913 Å), and is 9.2 Å thick, with its lowest 58% of atoms held and N outermost. In rev-vdW-DF2 it had the lowest surface energy of 12 endings with the film's own formula, of 4 low-index faces that aren't polar, each in its smallest cell. In rev-vdW-DF2's tests of this slab with Cl, CO and an adatom, a finer k-mesh than the energies' moved an energy of adsorption by up to 0.02 eV (0.7%), a wider cell (where the site was the same) by 0.006 eV (0.3%), and more held layers by 0.03 eV (1.1%), where the percentages are of those energies' mean size. Vibrations are taken on a rigid slab, so by the reduced mass the stretch of a bond to one of its N, other than H's, can be a quarter or more too low. The film is taken to be this form of the crystal, though it may grow in another, or be amorphous.", "method": "Plane-wave PAW DFT in our DFT code. rev-vdW-DF2 made the structures and vibrations, from starts that learned potentials proposed, and r²SCAN+rVV10, optB88-vdW and RPBE are single points on those structures. optB88-vdW is close kin to rev-vdW-DF2, so their agreement shows little, and RPBE has no dispersion, so it binds large fragments too weakly. A star marks what is adsorbed. Each fragment is alone in its cell on a clean face, where a film that grows is crowded and rough. Energies are electronic, with no zero-point energy unless they say so. The slab is Ta48N48, with its lowest 56 atoms held, in a cell of 1.12 nm² by 25 Å, with a dipole correction. Its k-mesh is 2×2 shifted for structures and 3×3 shifted for energies, which are extrapolated from a Gaussian smearing of 0.2 eV. Each energy had a search for lower electronic states. rev-vdW-DF2's also tested for a magnet, and the other methods have spin only where it found one. Wavenumbers are with the slab held still, so by the reduced mass the stretch of a bond to one of its atoms is too low, by up to about half where that atom is much the lighter. Reactants and products are each at their lowest found, and apart, from runs that aren't among those timed here. Free molecules and solids were relaxed in rev-vdW-DF2 too, in cells and meshes of their own, and each method has one cutoff for them and the slab. Atoms count as bonded within 1.22 times the sum of their covalent radii plus 0.1 Å, and hollows of different stacking aren't told apart.", "search": "The learned potential PET-MAD began 18 scans and 40 guesses with the bonds half made, and refined the lowest, which it also tried at 24 other places. Another learned potential climbed from 32 copies of the lowest tops. DFT tried 2 of the lowest paths, and a lower one may exist. Moves between sites and conformers are taken to be faster than the step. One calculator jumped between all these structures, which is the likely cause of any warning on its trajectory's energy.", "known_errors": ["Against 15 barriers of small molecules on Ru, Rh, Ir and NiAl, derived from measurements (three are those of functionals that match molecular beams, one of them RPBE), the mean absolute error was 0.41 eV (46% of the mean size) in rev-vdW-DF2, 0.50 (55%) in r²SCAN+rVV10, 0.35 (39%) in optB88-vdW and 0.16 (18%) in RPBE. On average rev-vdW-DF2 put the 7 from the gas 0.56 eV (77%) too low, the 5 splittings on the surface 0.29 eV (31%) too low and the 3 recombinations 0.28 eV (22%) too high. In rev-vdW-DF2, 29 differences between them of over 0.2 eV (0.87 on average) were 58% off, and 86% had the right sign. So rev-vdW-DF2 missed our pass mark (0.2 eV and 25%, with differences under 50% off and 85% right in sign). RPBE met it. Trends between faces are barely tested. No measured case had a halogen, a precursor or a large ligand, or was on Mo or a silicide.", "In all 26 whole reactions that were checked against tabulated enthalpies (of metal halides, carbonyls and RuO₄), all four methods put the way from the gaseous precursor to the film too far uphill, by a mean 1.6 to 1.9 eV a molecule (47% to 57% of the mean size). Their spread doesn't show this error, and how it's shared among the steps is unknown.", "A random 162 steps were searched again on PET-MAD alone, about three times as hard and from another seed. In rev-vdW-DF2 its top was over 0.1 eV lower (about 14% of a typical barrier) in 24, and that much higher in 11. Only 10 of the lower ones were converged saddles that lead to the products, and those were at most 0.5 eV lower.", "As a test of the program alone, VASP made r²SCAN+rVV10 single points on the same structures for 1099 steps of smaller fragments without spin. Its barriers differed from our DFT code's by a mean 0.004 eV (0.6% of their mean size), and by at most 0.03."], "outcome": "The top is a saddle that was converged on DFT's forces, with a negative curvature along its mode. DFT relaxations from its two sides gave the structures before and after it. Those could stop at 0.05 eV/Å, so either may be a shelf and no true minimum.", "top_above_the_reactants_eV": {"rev-vdW-DF2": 0.42, "r²SCAN+rVV10": 0.43, "optB88-vdW": 0.42, "RPBE": 0.34, "range": "0.09 eV, 22% of their mean size (0.01 eV without RPBE)"}, "top_above_the_free_molecule_eV": {"rev-vdW-DF2": -4.46, "r²SCAN+rVV10": -4.96, "optB88-vdW": -4.47, "RPBE": -3.38, "range": "1.58 eV, 37% of their mean size (0.50 eV without RPBE)", "signs": "agree"}, "reaction_energy_eV": {"rev-vdW-DF2": -0.48, "r²SCAN+rVV10": -0.43, "optB88-vdW": -0.49, "RPBE": -0.62, "range": "0.19 eV, 38% of their mean size (0.06 eV without RPBE)", "signs": "agree"}, "rates": {"about": "By transition-state theory, at kT/h over the highest in free energy of the top and the two sides, with no tunnelling, diffusion or count of equivalent paths. Where two fragments meet, a constant is per site, and is to be multiplied by both coverages. The adsorbate's atoms vibrate harmonically on a rigid slab, with imaginary modes and those under 50 cm⁻¹ raised to that, which understates the entropy of what is loosely bound.", "°C": [200, 300, 400], "forward": {"rev-vdW-DF2_zero_point_change_to_the_top_eV": -0.01, "rev-vdW-DF2_prefactor_over_the_top_at_300_°C_per_s": "5.4e+12", "log10_rate_constant_per_s": {"rev-vdW-DF2": [8.4, 9.1, 9.7], "r²SCAN+rVV10": [8.3, 9.1, 9.6], "optB88-vdW": [8.4, 9.1, 9.7], "RPBE": [9.2, 9.8, 10.3], "range": [0.9, 0.7, 0.7], "range_without_RPBE": [0.1, 0.0, 0.1]}}, "backward": {"rev-vdW-DF2_zero_point_change_to_the_top_eV": -0.01, "rev-vdW-DF2_prefactor_over_the_top_at_300_°C_per_s": "1.8e+12", "log10_rate_constant_per_s": {"rev-vdW-DF2": [2.7, 4.4, 5.6], "r²SCAN+rVV10": [3.2, 4.8, 5.9], "optB88-vdW": [2.6, 4.3, 5.5], "RPBE": [2.1, 3.9, 5.1], "range": [1.1, 0.9, 0.8], "range_without_RPBE": [0.6, 0.5, 0.4]}}, "from_the_gas": {"about": "Of an ideal gas that is trapped at every collision, and then either leaves or takes this step, on 15 sites a nm².", "collisions_per_site_and_s_at_10_Pa": [5200.0, 4800.0, 4400.0], "log10_chance_per_collision": {"rev-vdW-DF2": [0.0, 0.0, 0.0], "r²SCAN+rVV10": [0.0, 0.0, 0.0], "optB88-vdW": [0.0, 0.0, 0.0], "RPBE": [0.0, 0.0, 0.0], "range": [0.0, 0.0, 0.0], "range_without_RPBE": [0.0, 0.0, 0.0]}}}, "in_rev-vdW-DF2": {"apart": {"TaF3*": "Ta to 2 N and 4 Ta; F to 1 Ta (×2)", "TaF2*": "Ta to 2 N and 4 Ta; F to 1 Ta", "F*": "F to 1 Ta"}, "along_the_path": {"before": {"eV_against_the_top_on_the_structures_mesh": -0.42, "parting_Ta1–F2_Å": 2.08, "bonded": "Ta to 2 N and 4 Ta; F to 1 Ta (×2)"}, "top": {"eV_against_the_top_on_the_structures_mesh": 0.0, "parting_Ta1–F2_Å": 2.92, "bonded": "Ta to 2 N and 4 Ta; F to 1 Ta (×2)"}, "after": {"eV_against_the_top_on_the_structures_mesh": -0.87, "parting_Ta1–F2_Å": 5.33, "bonded": "Ta to 2 N and 4 Ta; F to 1 Ta (×2)"}}, "at_the_top": {"bonds_to_the_slab_Å": {"Ta1–N(s)": [1.95, 2.1], "Ta1–Ta(s)": [2.83, 3.04, 3.05, 3.44], "F2–Ta(s)": [1.98], "F3–Ta(s)": [2.07]}, "own_bonds_Å": {"Ta1–F3": 2.1, "Ta1–F4": 1.9}, "bader_charge_e": -0.21, "bader_charges_e": {"Ta1": 1.89, "F2": -0.71, "F3": -0.71, "F4": -0.67}, "work_function_eV": {"clean": 4.28, "with_it": 4.9}, "d_band_centre_of_the_bonded_atoms_when_clean_eV": 0.95, "largest_move_of_a_slab_atom_Å": 0.19, "wavenumbers_cm-1": "104i 63 101 121 152 165 191 226 359 433 485 626", "structure_Å": "Ta1 0.00 0.00 1.05; F2 1.01 2.74 1.08; F3 2.03 0.34 1.48; F4 -0.43 -0.11 2.89; Ta(s) -1.59 0.32 -1.27; Ta(s) 0.38 -2.35 -0.85; Ta(s) 0.31 2.91 -0.76; N(s) 0.50 0.84 -0.81; Ta(s) 2.62 0.17 -0.49; N(s) -1.17 -1.28 0.16"}}, "notes": ["No barrier was sought between the gas and its adsorbed state."], "run_times": ["a search for a fragment's poses with the learned potential PET-MAD (100 atoms): 676 s on 16 vCPUs (Intel Xeon).", "a search for a step's saddles with the learned potential PET-MAD (100 atoms): 631 s on 16 vCPUs (AMD EPYC).", "rev-vdW-DF2 search for a saddle and its ends in our DFT code, with the learned potential PET-MAD choosing the steps, 2 runs (100 atoms): 548 to 2,907 s each on 16 vCPUs (AMD EPYC, Intel Xeon).", "rev-vdW-DF2 relaxation of a slab in our DFT code (96 atoms): 72 s on 16 vCPUs (AMD EPYC).", "rev-vdW-DF2 single point on a slab in our DFT code, with a search for lower electronic states, 3 runs (96 to 100 atoms): 51 to 1,028 s each on 16 vCPUs (AMD EPYC, Intel Xeon).", "r²SCAN+rVV10 single point on a slab in our DFT code, with a search for lower electronic states, 2 runs (96 to 100 atoms): 514 to 575 s each on 16 vCPUs (Intel Xeon).", "optB88-vdW single point on a slab in our DFT code, with a search for lower electronic states, 2 runs (96 to 100 atoms): 78 to 165 s each on 16 vCPUs (AMD EPYC, Intel Xeon).", "RPBE single point on a slab in our DFT code, with a search for lower electronic states, 2 runs (96 to 100 atoms): 65 to 153 s each on 16 vCPUs (AMD EPYC, Intel Xeon).", "searches for saddles and their ends with a learned potential, and not DFT (100 atoms): 30 s on one shared H100.", "rev-vdW-DF2 force constants of an adsorbate by finite differences in our DFT code (100 atoms): 864 s on 16 vCPUs (AMD EPYC)."]}